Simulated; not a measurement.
{"fragment": "SiH4", "formula": "SiH4", "covered_by": "acac*, 3 in the cell, or 1.7 a nm²", "abbreviations": {"acac": "acetylacetonate, C5H7O2"}, "face": "Mo(110)", "about": "Part of a network of reactions for the thermal atomic layer deposition of Mo on itself. The slab was cut from the crystal at rev-vdW-DF2's lattice (a = 3.149 Å), and is 6.7 Å thick, with its lowest 50% of atoms held. In rev-vdW-DF2's tests of this slab with Cl, CO and an adatom, a finer k-mesh than the energies' moved an energy of adsorption by up to 0.03 eV (1.5%), a wider cell (where the site was the same) by 0.02 eV (0.8%), and more held layers by 0.02 eV (0.9%), where the percentages are of those energies' mean size. ", "method": "Plane-wave PAW DFT in our DFT code. rev-vdW-DF2 made the structures and vibrations, from starts that learned potentials proposed, and r²SCAN+rVV10, optB88-vdW and RPBE are single points on those structures. optB88-vdW is close kin to rev-vdW-DF2, so their agreement shows little. RPBE has no dispersion, so it binds large fragments too weakly, to the slab and to each other. A star marks what is adsorbed. Energies are electronic, with no zero-point energy unless they say so. PET-MAD ran with D3 dispersion. The slab is Mo100, with its lowest 50 atoms held, in a cell of 1.75 nm² by 25 Å, with a dipole correction. Its k-mesh is 2×2 shifted for structures and 3×3 for energies, which are extrapolated from a Gaussian smearing of 0.2 eV. Each energy had a search for lower electronic states. rev-vdW-DF2's also tested for a magnet, and the other methods have spin only where it found one. In a bond or a structure the slab's atoms are marked (s) and the layer's (l), and z is from the slab's highest atom under the layer alone. Atoms count as bonded within 1.22 times the sum of their covalent radii plus 0.1 Å, and hollows of different stacking aren't told apart. Wavenumbers are with the slab held still, so by the reduced mass the stretch of a bond to one of its atoms is too low, by up to about half where that atom is much the lighter. The layer is held still too, so the stretch of a heavy atom's bond to one of its light atoms can be several times too low. The layer's copies are spectators, and whatever the equation names is added to them. Every structure has that same count, which stay whole on the slab but are arranged anew, and its energy is taken against the layer alone, as its own search arranged it, which needn't be the lowest way. What is added can squeeze the spectators into the rest of a small cell, which can cost more than on a wide face at this coverage. Only a metal atom that is added, bare or in a complex, may bond to spectators, and not if one of its ligands is their like. Any other bond to one counts as another species, and so as another step. Whether such a layer would form, or last at a process's temperature, isn't tested here.", "the_layer_alone_in_rev-vdW-DF2": {"copies_by_their_bonds": {"C to 1 Mo (×2); C to 2 Mo; O to 2 Mo (×2)": 2, "C to 1 Mo (×3); O to 2 Mo; O to 3 Mo": 1}}, "known_errors": ["Against 9 binding energies of H, O and small molecules on Ru, Rh and Ir, derived from measurements, the mean absolute error was 0.33 eV (29% of the mean size) in rev-vdW-DF2, 0.49 (43%) in r²SCAN+rVV10, 0.33 (29%) in optB88-vdW and 0.29 (25%) in RPBE. In rev-vdW-DF2, all of them were too strong. RPBE's error is mostly that of NH₃ and two alkanes, which it binds too weakly or not at all. In rev-vdW-DF2, 7 differences between them of over 0.2 eV (0.61 on average) were 25% off, and 100% had the right sign. So rev-vdW-DF2 missed our pass mark (0.2 eV and 25%, with differences under 50% off and 85% right in sign). Trends between faces are barely tested. No measured case had a halogen, a precursor or a large ligand, or was on Mo or a compound.", "That check is of clean faces. Among spectators only two values were checked, water's binding among O on Ru and CO's barrier to burning among O on Rh (with 0.44 of a layer, against the measured 0.5), and the mean absolute error was 0.18 eV (20% of the mean size) in rev-vdW-DF2, 0.33 (37%) in r²SCAN+rVV10, 0.18 (21%) in optB88-vdW and 0.27 (30%) in RPBE. These are too few for a pass.", "A lower arrangement may exist. A fragment that is no step's reactant has seldom had such a start.", "Of 161 random states and tops on covered faces, a search twice as long from another seed found one lower by over 0.1 eV for 29 (18%), by 1.12 eV at most, and only a higher one for 25. It found one for 1 of the 2 that had none.", "In 14 random cases with no spin in the narrower cells, VASP's r²SCAN+rVV10 gave the saddles' heights over their two ends within 0.008 eV of this program's on average (1.0% of their mean size), and 0.04 eV at worst."], "search": "The learned potential PET-MAD relaxed 56 starts, and then 32 changes to the lowest. The starts brought the free molecule down onto the layer or into a hole in it, or took its poses from the clean face, so a lower form may lie behind a barrier. Some were set aside, as it broke up (41 starts). Another learned potential relaxed the lowest again. DFT relaxed 4 of the proposed structures.", "reaction": "SiH4(g) → SiH4*", "its_energy_eV": {"covered": {"rev-vdW-DF2": -2.29, "r²SCAN+rVV10": -2.66, "optB88-vdW": -2.01, "RPBE": -1.51, "range": "1.15 eV, 54% of their mean size (0.65 eV without RPBE)", "signs": "agree"}, "clean": {"rev-vdW-DF2": -2.45, "r²SCAN+rVV10": -2.78, "optB88-vdW": -2.26, "RPBE": -1.83}}, "rise_from_the_clean_face_eV": {"rev-vdW-DF2": 0.16, "r²SCAN+rVV10": 0.13, "optB88-vdW": 0.26, "RPBE": 0.32, "range": "0.19 eV, 87% of their mean size (0.13 eV without RPBE)", "signs": "agree"}, "entrance": "PET-MAD pressed the molecule through the layer onto the slab and lifted it off in several ways, and DFT relaxed only the highest point of the lowest one or two, with the height of its centre held and springs that keep its bonds from stretching far, which can raise it. A point whose layer then moved by over 0.8 Å is passed over, so the easiest way in may be lower. It lay 5.8 Å from the slab, and at -0.07 eV against the free molecule in rev-vdW-DF2. So no clear barrier over the gas was seen, but the potential may hide one further in. The layer moved by up to 0.7 Å in that relaxation, so a point further in may lie higher.", "in_rev-vdW-DF2": {"bonded": "Si to 3 Mo; H to 1 Mo (×3)", "bonded_on_the_clean_face": "Si to 3 Mo; H to 1 Mo (×3)", "bonds_to_the_slab_Å": {"Si1–Mo(s)": [2.5, 2.52, 2.62], "H2–Mo(s)": [1.88], "H3–Mo(s)": [1.82], "H5–Mo(s)": [1.83]}, "own_bonds_Å": {"Si1–H2": 1.69, "Si1–H3": 1.77, "Si1–H4": 1.5, "Si1–H5": 1.76}, "bader_charge_e": -0.72, "bader_charges_e": {"Si1": 1.45, "H2": -0.55, "H3": -0.49, "H4": -0.63, "H5": -0.5}, "work_function_eV": {"the_layer_alone": 3.88, "with_it": 3.84}, "wavenumbers_cm-1": "156 184 302 334 394 559 595 666 894 988 1134 1374 1524 1542 2115", "to_the_nearest_spectators_Å": ["H5–H(l) 2.40", "H3–H(l) 2.83", "Si1–H(l) 3.38"], "structure_Å": "Si1 0.00 0.00 1.75; H2 -1.38 0.98 1.80; H3 1.10 1.39 1.68; H4 0.16 -0.15 3.23; H5 -0.97 -1.46 1.63; Mo(s) -0.56 -1.56 -0.15; Mo(s) -1.54 1.10 -0.07; Mo(s) 1.33 1.03 -0.10; H(l) -0.85 -3.19 3.28; H(l) 3.34 2.95 2.41; H(l) 3.19 -0.39 2.81"}, "notes": ["Some of the clean face's values are from a cell of another width."], "doubts": ["Some of these results are doubtful; see the notes after them."], "notes_on_the_results": {"doubts": ["In rev-vdW-DF2 3 of 4 starts of SiH4* didn't stay as they were. The lowest of those became SiH3* + H*, 0.41 eV below the given state, which may be short-lived.", "On PET-MAD 41 of 56 starts of SiH4* broke up, so it may split where it reaches the slab, as most of those starts put it in a ready hole in the layer. Its state is only the lowest that stayed whole.", "In rev-vdW-DF2 1 of 2 starts of SiH4* on the clean face didn't stay as they were. The lowest of those became SiH3* + H*, 0.32 eV below the given state, which may be short-lived.", "On PET-MAD 29 of 32 starts of SiH4* on the clean face broke up, so it may split as it lands. Its state is only the lowest that stayed whole."]}, "run_times": ["a search for a fragment's layers with the learned potential PET-MAD (212 atoms): 4,289 s on 16 vCPUs (AMD EPYC).", "anneals by molecular dynamics, and relaxations with a learned potential, and not DFT (142 atoms): 137 s on one shared H100.", "relaxations with a learned potential, and not DFT, 2 runs (142 to 147 atoms): 2 s each on one shared H100.", "rev-vdW-DF2 relaxation of a slab in our DFT code, 9 runs (142 to 147 atoms): 402 to 2,017 s each on 16 vCPUs (AMD EPYC, Intel Xeon).", "a run of our DFT code that needed more memory, 3 runs (142 to 147 atoms): 266 to 368 s each on 16 vCPUs (AMD EPYC, Intel Xeon).", "rev-vdW-DF2 single point on a slab in our DFT code, with a search for lower electronic states, 3 runs (142 to 147 atoms): 374 to 1,078 s each on 32 vCPUs (AMD EPYC, Intel Xeon).", "a search for a fragment's poses with the learned potential PET-MAD (105 atoms): 408 s on 16 vCPUs (Intel Xeon).", "a search for a fragment's poses among spectators with the learned potential PET-MAD (147 atoms): 1,087 s on 16 vCPUs (AMD EPYC).", "rev-vdW-DF2 single point on a slab in our DFT code, with a search for lower electronic states, 3 runs (142 atoms): 85 to 836 s each on 16 vCPUs (AMD EPYC, Intel Xeon).", "r²SCAN+rVV10 single point on a slab in our DFT code, with a search for lower electronic states, 4 runs (142 to 147 atoms): 319 to 1,171 s each on 16 vCPUs (AMD EPYC, Intel Xeon).", "optB88-vdW single point on a slab in our DFT code, with a search for lower electronic states, 4 runs (142 to 147 atoms): 138 to 227 s each on 16 vCPUs (AMD EPYC, Intel Xeon).", "RPBE single point on a slab in our DFT code, with a search for lower electronic states, 4 runs (142 to 147 atoms): 138 to 360 s each on 16 vCPUs (AMD EPYC, Intel Xeon).", "rev-vdW-DF2 force constants of an adsorbate by finite differences in our DFT code (147 atoms): 2,921 s on 16 vCPUs (Intel Xeon).", "rev-vdW-DF2 relaxation with a molecule's height held in our DFT code, with the learned potential PET-MAD choosing the steps, 2 runs (147 atoms): 370 to 691 s each on 16 vCPUs (AMD EPYC, Intel Xeon)."]}